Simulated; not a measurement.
{"formula": "Pb(N3)Br", "space_group": "Pnma", "property": "band gap under pressure", "method": {"name": "r²SCAN, from cells of slightly less and more volume with the shape and atoms relaxed, at 0 K", "program": "dft", "known_error": "In our tests of r²SCAN on nine mostly stiff crystals without moments, the gap's dE/d ln V was on average 1.0 eV from the measured one and its dE/dP 7 meV per GPa, though a soft crystal's error per GPa can be many times that."}, "notes": ["The slopes leave out spin–orbit coupling, which can change them.", "The remaining notes are on the crystal's structure and ground state.", "r²SCAN makes azides too stable beside N₂. So an azide can seem stable though the real one would release energy by giving off N₂.", "Without spin–orbit coupling, the gap in r²SCAN of a halide of Tl or Pb is typically about 10% too narrow.", "With spin–orbit coupling a gap in r²SCAN is usually too narrow, so it needn't be nearer the real one than the gap without."], "values": {"gap_slope_with_pressure_meV_per_GPa": -141, "gap_slope_with_log_volume_eV": 3.74, "least_direct_gap_slope_with_log_volume_eV": 2.78, "hydrostatic_bulk_modulus_GPa": 26.5}, "structure": {"cell": {"a": 7.947, "b": 4.262, "c": 11.264}, "sites": [["Pb", "4c", 0.2279, 0.25, 0.0686], ["N", "4c", 0.0019, 0.25, 0.8954], ["N", "4c", 0.0698, 0.25, 0.8009], ["N", "4c", 0.138, 0.25, 0.7104], ["Br", "4c", 0.1485, 0.25, 0.4018]], "relaxed_in": "r²SCAN", "starting_structure": "a calculated one from the Open Quantum Materials Database"}, "ground_state": {"method": "r²SCAN", "program": "dft", "energy_above_hull_meV_per_atom": 303, "band_gap_eV": 2.99, "band_gap_with_spin_orbit_eV": 2.46, "magnetic_order": "none"}, "notes_on_the_results": {"notes": ["With 2% less and more volume (steps of 0.02 in ln V), and the shape and atoms relaxed, the pressure changes by +0.59 and −0.47 GPa, which is a bulk modulus of 26.5 GPa. Each 1% of volume changes a by 0.24%, b by 0.12% and c by 0.64%.", "The r²SCAN gap changes by −75 meV when squeezed and by +74 meV when stretched, so dE/d ln V is 3.74 eV and dE/dP is −141.1 meV per GPa.", "The least direct gap changes by −52 meV when squeezed and by +59 meV when stretched, so its dE/d ln V is 2.78 eV and its dE/dP is −105.0 meV per GPa."]}, "run_times": {"this_property": ["r²SCAN relaxation in a fixed cell, 8 runs (20 atoms, 120 k-points): from 8 s (1 step) to 39 s (8 steps) on 16 vCPUs, summing to 2.9 min.", "r²SCAN single point with band energies, 3 runs (20 atoms, 30 k-points): from 6 s (bands at 31 k-points) to 11 s (bands at 32 k-points) on 16 vCPUs, summing to 24 s.", "Together these used 52 vCPU-minutes."]}}